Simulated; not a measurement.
{"material": "Na(110) on ZrO₂-ended BaZrO₃(001) (cubic perovskite structure)", "family": "metal films on oxides and halides", "design": {"metal": "Na(110)", "substrate": "BaZrO3(001):ZrO2"}, "interface": "Na(110) on ZrO₂-ended BaZrO₃(001) (cubic perovskite structure)", "metal_structure": "bcc", "model": "A clean film on a clean face, at 0 K. It is strained to a common cell with at least six of its atoms to a layer, and never to a smaller one or a multiple of that, even where the two lattices match, so it usually meets the face at many different sites. The work of adhesion is the work to part them, or twice the metal's surface energy if that is less. The contact angle follows from it by the Young–Dupré equation.", "method": "r²SCAN+rVV10 with PAW at 450 eV, in the DFT code. The learned potential PET-MAD searched for the face's reconstruction and the film's placing, and DFT relaxed the lowest that it found, with the ceramic's lower half held and the film's outer layers rigid. There is no dipole correction. Each material's crystal and surface energy, and an insulator's band edges, were calculated once beforehand, and aren't among this design's timed runs.", "check_against_measurements": {"summary": "The work of adhesion was compared with published wetting, mostly read at second hand (Harding 1970, Ogino 1973, Li 1992, Gladkikh 2015, and others). Nearly all is of liquid drops, whose works were divided by 0.78, the median ratio of the liquids' measured tensions to the calculated surface energies. On 46 pairs, changes were 0.73 J/m² off, against 0.84 for predicting none, but changes of substrate alone were no better than predicting none, and Fe, Co and Ni on silica came out about 1 J/m² too low. So the least change is supported only for a change of metal. A single contact angle, fitted to all pairs, does better, at 0.60. Pairs that reacted in the laboratory were left out, though some are allowed here, such as Ti on MgO. The angle was not scored, and the height and the barrier are unchecked. Three pairs that were found later, on Y₂O₃ and BaTiO₃, were missed by 0.4 to 0.6 J/m², and leave those figures nearly as they are. Only 16 of the listed crystals were compared, so the rest are unchecked, as are films of Sb, Bi and compounds.", "properties": {"work of adhesion": {"bar": "missed, with an error in a change of 0.73 J/m² where at most 0.45 was allowed, and 73% of signs right where 80% were needed", "least_change_taken_as_resolved": "0.8 J/m²"}}, "failed": {"a work of adhesion's change between two substrates": "an error in a change of 0.68 J/m², against a bar of 0.45 and 0.60 for predicting no change"}}, "warnings": ["A barrier below about 1 eV may be no barrier at all, since r²SCAN's Fermi level stops near its own conduction edge, which lies up to 0.8 eV below HSE06's."], "caution": "Some of these results are doubtful; see the notes after them.", "work_of_adhesion_J_per_m2": 0.53, "work_to_part_J_per_m2": 0.54, "work_to_part_before_sides_relax_J_per_m2": 0.82, "work_to_part_by_PET_MAD_J_per_m2": 0.58, "given_back_as_sides_relax_J_per_m2": {"film": 0.19, "ceramic": 0.09}, "contact_angle_degrees": 0, "metal_surface_energy_J_per_m2": 0.26, "ceramic_surface_energy_mean_of_both_faces_J_per_m2": 1.36, "first_layer_above_highest_ceramic_atom_angstrom": 2.03, "first_layer_to_nearest_ceramic_atom": {"Na–Ba": {"least_angstrom": 3.68, "mean_angstrom": 4.4, "film_atoms": 7, "film_atoms_near_the_least": 3, "near_means_within_angstrom": 0.35}, "Na–O": {"least_angstrom": 2.46, "mean_angstrom": 2.53, "film_atoms": 7, "film_atoms_near_the_least": 7, "near_means_within_angstrom": 0.35}, "Na–Zr": {"least_angstrom": 3.08, "mean_angstrom": 3.31, "film_atoms": 7, "film_atoms_near_the_least": 7, "near_means_within_angstrom": 0.35}}, "in_the_top_angstrom_of_a_cell_of_the_bare_face": "2 O and 1 Zr", "area_angstrom2": 87.9, "film_principal_strains": [0.0063, -0.0038], "angle_as_laid_between_film_shortest_in_plane_bond_and_face_shortest_repeat_degrees": 9.5, "k_mesh": [4, 2, 1], "electron_barrier_with_HSE06_edges_eV": -0.01, "ceramic_HSE06_gap_on_its_mesh_eV": 4.71, "barrier_range_over_the_middle_atoms_eV": 0.67, "barrier_definition": "The bulk's HSE06 conduction edge, lined up on the electrostatic potential at the slab's middle atoms, less the slab's r²SCAN+rVV10 Fermi level. The range is the span of those atoms' line-ups. That span is between single sites of a thin, relaxed slab, and isn't the mean's error. In 173 test designs the innermost atoms alone moved the mean by at most about 0.25 eV.", "bulk_HSE06_and_r2SCAN_edges_seconds_on_16_CPUs": 10, "structure_relaxed_by_PET_MAD": {"cell_angstrom": [[4.193, 4.193, 0.0], [-12.58, 8.387, 0.0], [0.0, 0.0, 28.506]], "elements": ["Ba", "Ba", "Ba", "Ba", "Ba", "O", "O", "O", "O", "O", "Zr", "Zr", "Zr", "Zr", "Zr", "O", "O", "O", "O", "O", "O", "O", "O", "O", "O", "Ba", "Ba", "Ba", "Ba", "Ba", "O", "O", "O", "O", "O", "Zr", "Zr", "Zr", "Zr", "Zr", "O", "O", "O", "O", "O", "O", "O", "O", "O", "O", "Na", "Na", "Na", "Na", "Na", "Na", "Na", "Na", "Na", "Na", "Na", "Na", "Na", "Na", "Na", "Na", "Na", "Na", "Na", "Na", "Na", "Na", "Na", "Na", "Na", "Na", "Na", "Na"], "positions_angstrom": [[-8.388, 8.383, 5.616], [-4.195, 4.19, 5.616], [-4.195, 8.383, 5.616], [-8.388, 12.576, 5.616], [-0.001, 4.19, 5.616], [-6.288, 10.487, 5.5], [-2.095, 6.294, 5.5], [-6.288, 6.294, 5.5], [2.098, 2.1, 5.5], [-2.095, 2.1, 5.5], [-6.29, 10.483, 7.541], [-2.097, 6.29, 7.541], [-6.29, 6.29, 7.541], [2.097, 2.097, 7.541], [-2.097, 2.097, 7.541], [-8.387, 10.483, 7.541], [-4.193, 6.29, 7.541], [-8.387, 6.29, 7.541], [-0.0, 2.097, 7.541], [0.0, 6.29, 7.541], [-6.29, 8.387, 7.541], [-2.097, 4.193, 7.541], [-6.29, 4.193, 7.541], [-10.483, 8.387, 7.541], [2.097, 4.193, 7.541], [-8.377, 8.371, 9.734], [-4.216, 4.204, 9.734], [-4.213, 8.372, 9.713], [0.017, 0.009, 9.697], [0.004, 4.21, 9.694], [-6.32, 10.487, 9.734], [-2.09, 6.254, 9.734], [-6.341, 6.237, 9.724], [2.136, 2.155, 9.74], [-2.041, 2.134, 9.741], [-6.287, 10.475, 11.733], [-2.112, 6.294, 11.732], [-6.322, 6.262, 11.72], [-10.448, 10.484, 11.722], [-2.104, 2.136, 11.723], [-8.379, 10.532, 11.954], [-4.207, 6.311, 11.734], [-8.408, 6.277, 11.861], [0.035, 2.156, 11.889], [0.025, 6.233, 11.744], [-6.268, 8.372, 11.739], [-2.053, 4.2, 11.962], [-6.303, 4.17, 11.863], [-10.534, 8.413, 11.745], [2.157, 4.23, 11.905], [-8.248, 9.896, 14.446], [-8.349, 12.774, 13.309], [-12.396, 12.619, 13.287], [-11.046, 16.932, 14.48], [-14.123, 16.702, 14.454], [-12.938, 20.614, 13.51], [-4.27, 11.016, 14.465], [-6.591, 8.785, 17.124], [-6.337, 12.424, 16.972], [-9.937, 11.796, 16.964], [-9.168, 15.22, 16.963], [-12.745, 14.636, 16.982], [-12.202, 18.59, 17.128], [-15.704, 17.853, 17.298], [-8.269, 10.314, 20.029], [-7.67, 13.908, 20.029], [-11.265, 13.309, 20.029], [-10.666, 16.904, 20.029], [-14.26, 16.304, 20.029], [-13.661, 19.899, 20.029], [-4.675, 10.913, 20.029], [-6.772, 8.816, 23.006], [-6.173, 12.411, 23.006], [-9.767, 11.812, 23.006], [-9.168, 15.406, 23.006], [-12.762, 14.807, 23.006], [-12.163, 18.401, 23.006], [-15.757, 17.802, 23.006]]}, "structure_relaxed_by_DFT": {"cell_angstrom": [[4.193, 4.193, 0.0], [-12.58, 8.387, 0.0], [0.0, 0.0, 28.506]], "elements": ["Ba", "Ba", "Ba", "Ba", "Ba", "O", "O", "O", "O", "O", "Zr", "Zr", "Zr", "Zr", "Zr", "O", "O", "O", "O", "O", "O", "O", "O", "O", "O", "Ba", "Ba", "Ba", "Ba", "Ba", "O", "O", "O", "O", "O", "Zr", "Zr", "Zr", "Zr", "Zr", "O", "O", "O", "O", "O", "O", "O", "O", "O", "O", "Na", "Na", "Na", "Na", "Na", "Na", "Na", "Na", "Na", "Na", "Na", "Na", "Na", "Na", "Na", "Na", "Na", "Na", "Na", "Na", "Na", "Na", "Na", "Na", "Na", "Na", "Na", "Na"], "positions_angstrom": [[-8.388, 8.383, 5.616], [-4.195, 4.19, 5.616], [-4.195, 8.383, 5.616], [-8.388, 12.576, 5.616], [-0.001, 4.19, 5.616], [-6.288, 10.487, 5.5], [-2.095, 6.294, 5.5], [-6.288, 6.294, 5.5], [2.098, 2.1, 5.5], [-2.095, 2.1, 5.5], [-6.29, 10.483, 7.541], [-2.097, 6.29, 7.541], [-6.29, 6.29, 7.541], [2.097, 2.097, 7.541], [-2.097, 2.097, 7.541], [-8.387, 10.483, 7.541], [-4.193, 6.29, 7.541], [-8.387, 6.29, 7.541], [0.0, 2.097, 7.541], [0.0, 6.29, 7.541], [-6.29, 8.387, 7.541], [-2.097, 4.193, 7.541], [-6.29, 4.193, 7.541], [-10.483, 8.387, 7.541], [2.097, 4.193, 7.541], [-8.379, 8.373, 9.742], [-4.209, 4.202, 9.742], [-4.208, 8.373, 9.715], [0.009, 0.007, 9.697], [0.007, 4.203, 9.697], [-6.327, 10.47, 9.718], [-2.108, 6.253, 9.718], [-6.369, 6.21, 9.71], [2.163, 2.176, 9.721], [-2.018, 2.163, 9.721], [-6.289, 10.482, 11.736], [-2.1, 6.292, 11.737], [-6.308, 6.274, 11.718], [-10.457, 10.473, 11.721], [-2.108, 2.124, 11.721], [-8.381, 10.494, 11.945], [-4.207, 6.337, 11.667], [-8.405, 6.303, 11.84], [0.032, 2.154, 11.815], [0.018, 6.211, 11.622], [-6.242, 8.373, 11.668], [-2.085, 4.199, 11.948], [-6.278, 4.175, 11.843], [-10.562, 8.405, 11.618], [2.154, 4.226, 11.815], [-8.331, 9.906, 14.356], [-8.384, 12.831, 13.373], [-12.333, 12.586, 13.369], [-11.06, 16.825, 14.358], [-14.15, 16.731, 14.424], [-12.944, 20.603, 13.545], [-4.24, 11.01, 14.428], [-6.512, 8.812, 16.946], [-6.401, 12.396, 16.799], [-10.065, 11.737, 16.728], [-9.239, 15.104, 16.744], [-12.772, 14.573, 16.797], [-12.162, 18.656, 16.939], [-15.625, 17.925, 17.252], [-8.268, 10.312, 20.0], [-7.669, 13.906, 20.0], [-11.263, 13.307, 20.0], [-10.664, 16.901, 20.0], [-14.258, 16.302, 20.0], [-13.659, 19.896, 20.0], [-4.674, 10.911, 20.0], [-6.77, 8.814, 22.976], [-6.171, 12.408, 22.976], [-9.765, 11.809, 22.976], [-9.166, 15.403, 22.976], [-12.76, 14.804, 22.976], [-12.162, 18.399, 22.976], [-15.756, 17.8, 22.976]]}, "work_of_adhesion_is_capped": "The calculated work to part is larger than the metal's own work of cohesion, so the work of adhesion is the latter. The work to part is the interface's, and a margin of under about 0.1 J/m² doesn't settle which would break first.", "notes_on_the_results": {"known_limit": "The size of a negative barrier is unsure. Such a value says only that this method finds no barrier, with r²SCAN+rVV10's Fermi level above even HSE06's bulk conduction edge. Electrons can then enter the ceramic and bend its bands over 1 to 3 nm, so the value depends on the depth at which it's read, which here is the middle of a thin slab. On TiO₂ and titanates, and less so on NaTaO₃ and WO₃, a negative value may come more from the line-up than from bending, as it depends on which atoms place the edge. Which atoms place the edge correctly wasn't established.", "warnings": ["The first layer's atoms have moved sideways against one another by 0.8 Å in rms, so that layer has turned or rearranged under the rest of the film, and the results are for that structure. In PET-MAD this placing takes 0.58 J/m² to part, against a median of 0.75 for all 16.", "The ceramic's top, from which the height is taken, is at its highest O, and 0.25 Å above the bare face's. Of the atoms in its outer 1 Å, 6 of 10 O have risen by 0.11 to 0.25 Å. The rest have kept their heights within 0.1 Å."]}, "run_times": ["search of a film's placings with PET-MAD (78 atoms): 97 s on 16 vCPUs (AMD EPYC).", "r²SCAN+rVV10 relaxation of a slab, 5 runs (28 to 78 atoms): 28 to 405 s each on 16 vCPUs (AMD EPYC, Intel Xeon).", "r²SCAN+rVV10 levels of a slab (78 atoms): 119 s on 16 vCPUs (Intel Xeon)."]}